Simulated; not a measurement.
{"formula": "FeRhPt2", "space_group": "P4/mmm", "property": "magnetic ground state among collinear orders", "method": {"name": "r²SCAN", "program": "dft", "known_error": "On metals of V to Ni other than oxides and halides in our tests, it told rightly whether a magnet has a net moment or is an antiferromagnet in 82 of 96, made strong magnets' net moments 14% too large on average, and gave moments to 13 of 22 that have no magnetic order. Its competing phases and elements may have used one too. Put on one zero, their energies agreed within 0.13 meV per atom in nine of ten, but about one magnetic run in fifty ended in another state."}, "notes": ["The moments are spins alone, and a site's is that within a sphere whose radius is about 0.4 of its atom's shortest bond.", "The values with spin–orbit coupling rest on a further run, with no atom moved and the spins started along c. All the others leave it out.", "The polarisation is averaged over about 0.1 eV.", "Moments that are too large can reverse the polarisation's sign, as they do in iron.", "In our tests r²SCAN made most magnetic metals' net moments too large, a few by over half. A weak moment can be several times too large, and even a large one may not be real."], "caution": "Some of these results are doubtful; see the notes after them.", "structure": {"cell": {"a": 3.828, "c": 3.899}, "sites": [["Fe", "1a", 0, 0, 0], ["Rh", "1c", 0.5, 0.5, 0], ["Pt", "2e", 0, 0.5, 0.5]], "relaxed_in": "r²SCAN", "starting_structure": "a calculated one from the Open Quantum Materials Database"}, "values": {"magnetic_order": "ferromagnetic", "kind_of_order_is_decided_in_this_method": true, "net_moment_μB_per_formula_unit": 4.67, "magnetisation_T": 0.95, "site_moments_μB": {"Fe": 3.5, "Rh": 0.67, "Pt": 0.34}, "spin_polarisation_at_fermi_level_percent": 24, "with_spin_orbit": {"sizes_of_spin_moments_μB": {"Fe": 3.5, "Rh": 0.65, "Pt": 0.33}, "net_spin_moment_μB_per_formula_unit": 4.64}, "without_it_on_the_same_k_points": {"sizes_of_spin_moments_μB": {"Fe": 3.51, "Rh": 0.68, "Pt": 0.34}, "net_spin_moment_μB_per_formula_unit": 4.7}, "list_of_orders": [{"order": "parallel spins", "energy_meV_per_magnetic_atom": 0}, {"order": "spins opposed in half of the Fe–Fe pairs at 3.83 Å and all at 3.90 Å", "energy_meV_per_magnetic_atom": 54}, {"order": "spins opposed in half of the Fe–Fe pairs at 3.83 Å and none at 3.90 Å", "energy_meV_per_magnetic_atom": 60}, {"order": "spins opposed in 1/4 of the Fe–Fe pairs at 3.83 Å and none at 3.90 Å", "energy_meV_per_magnetic_atom": 66}, {"order": "spins opposed in all of the Fe–Fe pairs at 3.83 Å and none at 3.90 Å", "energy_meV_per_magnetic_atom": 78}]}, "ground_state": {"method": "r²SCAN", "program": "dft", "energy_above_hull_meV_per_atom": 0}, "notes_on_the_results": {"notes": ["By their coarse meshes of k-points, the list's energies can be several meV off.", "This is the lowest state found from nine collinear starts. The list's distances and energies, per Fe, are from rougher runs with fewer k-points, on the structure relaxed from parallel spins. With the two compared states relaxed and with the full k-points, the best other state lies 43 meV per Fe higher. The list leaves out further states, from +73 up."]}}